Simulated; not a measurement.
{"molecule": "Mn2(CO)10", "what": "The cross section and rate for the ionisation of dimanganese decacarbonyl by electrons, with its polarisability, in the gas", "formula": "C10Mn2O10", "ligands": {"CO": "carbonyl"}, "about": "Each species is calculated as one molecule in vacuum, in its lowest form found. Molecules are chosen to fill series, and some have never been made.", "method": {"structure": "The lowest form found of the neutral, a singlet, from starts that the learned potential OrbMol-v2 proposed. It was relaxed in ωB97X-D3(BJ), in PySCF.", "cross_section": "The binary-encounter-Bethe (BEB) model of Kim and Rudd (Phys. Rev. A 50, 3954), a formula with no fitted constant, on the binding and kinetic energies of Hartree–Fock orbitals from PySCF 2.15.1. Those are in def2-TZVP. The level with the largest share (96%) of the orbital that ωB97X-D3(BJ)'s ion lacks is moved to ωB97M-V's vertical ionisation energy, as is any that lies above that, and the others keep Hartree–Fock's energies, which are often too deep. The rates depend strongly on those levels, so they're rougher than the peak. It's the total over all the ions that a collision gives, but leaves out excitation followed by autoionisation. Orbitals of like energies are listed together. Atoms beyond Ne have that basis uncontracted, and SBKJC core potentials, after Huo and Kim (Chem. Phys. Lett. 319, 576). Ionisation from those cores is left out.", "on_G₀W₀'s_levels": "The same sum, on ωB97X-D3(BJ)'s orbitals in that basis, with their binding energies from PySCF's G₀W₀ (density-fitted, by analytic continuation), and with no level moved. Each estimates a band of the photoelectron spectrum, without spin–orbit coupling, though beyond about 20 eV a real band often breaks up into satellites. Levels that DFT puts deeper than 40 eV only keep DFT's energies, and are marked so. A level's make-up is Löwdin's, in the free atoms' orbitals.", "dipole_and_polarisability": "ωB97M-V without its VV10 term, in PySCF, with all electrons in x2c-TZVPPall and diffuse functions. The polarisability is the electronic part alone, from the dipole in small static fields."}, "checks_against_measurements": ["On 1 measured peak cross section of a transition metal's compound, BEB on Hartree–Fock's levels is off by 0.30 Å² (2.0%), but that is too few to judge. BEB on G₀W₀'s levels is off by 9.7%.", "The rates, and the cross sections away from the peak, aren't checked.", "On 23 measured first photoelectron bands of transition metals' compounds (mostly closed shells), G₀W₀ is off by a mean of 0.25 eV (2.6%) and at most 0.7 eV, which passes the limit of 5% that was set beforehand. Their deeper levels aren't checked.", "On 16 measured polarisabilities (of hydrides, halides, three metallocenes and OsO4), ωB97M-V is off by a mean of 0.31 Å³ (3.6%), which passes the limit of 6% that was set beforehand, as do its trends. It had no case like this one, so this counts as unchecked."], "doubts": ["Some of these results are doubtful; see the notes after them."], "vertical_ionisation_energy_eV": {"ωB97M-V": 7.95, "PBE0-D3(BJ)": 8.22, "r²SCAN-D4": 8.45, "B2GP-PLYP-D3(BJ)": 9.2}, "Hartree–Fock_orbitals_[binding_eV,kinetic_eV,electrons]": [[7.3, 48.7, 2, "moved to the ionisation energy"], [11.2, 133.5, 4], [11.5, 121.8, 4], [11.9, 119.6, 4], [16.3, 54.7, 4], [16.9, 57.5, 10], [17.3, 57.1, 8], [17.6, 54.8, 16], [18.5, 49.9, 12], [18.8, 49.1, 6], [20.0, 56.5, 4], [22.2, 70.3, 16], [23.3, 55.5, 2], [23.9, 48.8, 2], [41.4, 77.5, 20], [68.0, 93.3, 12], [105.8, 51.0, 4], [309.9, 436.2, 20], [562.4, 794.4, 20]], "BEB_cross_section_Å²": {"8 eV": 0.00811, "10 eV": 0.358, "12 eV": 0.785, "15 eV": 1.86, "20 eV": 5.0, "30 eV": 14.3, "50 eV": 24.3, "70 eV": 28.2, "100 eV": 29.8, "200 eV": 26.6, "500 eV": 17.2, "1000 eV": 10.9}, "its_peak": {"eV": 104, "Å²": 29.8}, "BEB_rate_coefficient_for_Maxwellian_electrons_m³_per_s": {"kT = 2 eV": {"value": 4.7e-16, "with_the_methods'_highest_and_lowest_ionisation_energies": [2.7e-16, 4.7e-16]}, "kT = 3 eV": {"value": 3.2e-15, "with_the_methods'_highest_and_lowest_ionisation_energies": [2.4e-15, 3.2e-15]}, "kT = 5 eV": {"value": 2.2e-14, "with_the_methods'_highest_and_lowest_ionisation_energies": [1.9e-14, 2.2e-14]}, "kT = 10 eV": {"value": 1.4e-13, "with_the_methods'_highest_and_lowest_ionisation_energies": [1.3e-13, 1.4e-13]}}, "on_G₀W₀'s_levels": {"G₀W₀_levels_[binding_eV,kinetic_eV,electrons,make-up]": [[7.9, 70.0, 2, "36% Mn 3d, 28% C 2p"], [8.3, 129.4, 4, "76% Mn 3d"], [9.1, 115.5, 8, "69% Mn 3d, 22% O 2p"], [14.0, 56.1, 4, "39% C 2s, 28% C 2p"], [14.6, 57.3, 4, "44% O 2p, 28% C 2s"], [14.8, 64.2, 2, "36% O 2p, 23% C 2s"], [14.8, 66.8, 2, "27% C 2s, 26% O 2p"], [15.0, 68.5, 4, "28% Mn 3d, 25% O 2p"], [15.7, 57.8, 16, "68% O 2p, 26% C 2p"], [16.0, 54.9, 6, "68% O 2p, 29% C 2p"], [16.4, 51.1, 8, "55% O 2p, 36% C 2p"], [16.7, 50.3, 10, "55% O 2p, 37% C 2p"], [17.2, 60.4, 4, "56% O 2p"], [19.0, 70.3, 16, "52% O 2p"], [19.8, 52.7, 2, "32% C 2s, 23% C 2p"], [20.2, 46.3, 2, "31% C 2s, 25% C 2p"], [34.9, 78.6, 20, "57% O 2s"], [58.9, 93.0, 12, "98% Mn 3p", "DFT's"], [91.5, 50.7, 4, "94% Mn 3s", "DFT's"], [283.5, 435.4, 20, "99% C 1s", "DFT's"], [525.6, 793.7, 20, "100% O 1s", "DFT's"]], "BEB_cross_section_Å²": {"8 eV": 0.0176, "10 eV": 0.754, "12 eV": 1.83, "15 eV": 3.38, "20 eV": 9.33, "30 eV": 20.9, "50 eV": 32.1, "70 eV": 36.2, "100 eV": 37.4, "200 eV": 32.6, "500 eV": 20.8, "1000 eV": 13.0}, "its_peak": {"eV": 96, "Å²": 37.4}, "BEB_rate_coefficient_for_Maxwellian_electrons_m³_per_s": {"kT = 2 eV": 9.4e-16, "kT = 3 eV": 6.2e-15, "kT = 5 eV": 3.8e-14, "kT = 10 eV": 2.1e-13}, "agreement": "Its first level, at 7.86 eV, is 1% below ωB97M-V's vertical ionisation energy. Its peak is 26% above that on Hartree–Fock's levels, and its rate at kT = 3 eV is 91% above theirs."}, "in_ωB97M-V": {"dipole_moment_D": 0.0, "mean_polarisability_Å³": 30.8}, "atoms_in_ωB97X-D3(BJ)_Å": "Mn 0.000 0.000 0.000; C -1.100 1.292 0.746; O -1.795 2.074 1.200; C 1.296 -1.128 -0.694; O 2.079 -1.837 -1.125; C -1.358 -1.138 -0.349; O -2.218 -1.858 -0.570; C 3.038 0.297 1.185; O 3.611 -0.606 1.583; C 0.319 -0.691 1.690; O 0.499 -1.129 2.728; Mn 2.132 1.781 0.544; C 1.344 2.006 2.206; O 0.873 2.156 3.234; C 2.723 1.391 -1.169; O 3.102 1.164 -2.221; C 3.490 2.921 0.891; O 4.349 3.642 1.112; C -0.122 0.855 -1.640; O -0.211 1.369 -2.654; C 1.028 3.100 -0.146; O 0.361 3.925 -0.567", "notes_on_the_results": {"doubts": ["The double hybrid lies 0.76 eV outside the other functionals' range for the vertical ionisation energy. Either side may be wrong, as where one determinant describes a species badly."]}, "run_times": ["ωB97X-D3(BJ) relaxations of a neutral species, with its vibrations, and its single points in four functionals and with spin–orbit coupling, and its ions at that structure, its Hartree–Fock orbitals and its dipole in small fields, in PySCF (22 atoms): 4,109 s on 32 vCPUs (AMD EPYC).", "ωB97X-D3(BJ) single points of a neutral and its cation, with the neutral's Hartree–Fock orbitals and G0W0 levels, in PySCF (22 atoms): 2,302 s on 32 vCPUs (Intel Xeon)."]}